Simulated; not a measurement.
{"formula": "La2Si2O7", "space_group": "P1", "property": "point defect", "of": {"defect": "F on O's site", "site": ["O", "1a", 0.6385, 0.0407, 0.01]}, "method": {"name": "HSE06 supercell at one k-point, with the atoms held where r²SCAN left them after a search in PBEsol, and corrected for its size", "program": "VASP 6.6.1, with our DFT code for the band gap and the permittivities, and pydefect 0.10.1 for the correction"}, "notes": ["Charges from +1 to −3 were calculated, in a supercell of 66 atoms whose images lie 9.6 Å apart. There, at one mean-value k-point, away from Γ, VASP relaxed 19 defect structures with PBEsol, and then, with r²SCAN, the best at each charge that the defect held. A relaxation stops, often at its first step in the second functional, once it is predicted to gain under 4 meV more in the first or 8 meV in the second, and that gain is counted. One that runs out of steps may have up to 50 meV left. The size correction (after Kumagai and Oba) uses a static permittivity of 11.5 to 14.9 by axis. Of three sites it is on the one that is lowest at a charge of +1, by 0.43 and 1.51 eV in PBEsol. Its other charges were started only there, and on another site its levels may differ. Of the 14 sites that O has, only three were calculated.", "Only the nearest neighbours are listed, so longer bonds may be left out.", "The remaining notes are on the crystal's structure and ground state.", "The gap in r²SCAN is typically 20 to 30% too narrow, by our tests."], "caution": "Some of these results are doubtful; see the notes after them.", "structure": {"cell": {"a": 6.768, "b": 6.952, "c": 6.988, "alpha": 63.68, "beta": 88.03, "gamma": 88.82}, "sites": [["La", "1a", 0, 0, 0], ["La", "1a", 0.0624, 0.5271, 0.481], ["La", "1a", 0.3081, 0.003, 0.4921], ["La", "1a", 0.5745, 0.4412, 0.8538], ["Si", "1a", 0.1111, 0.4818, 0.9661], ["Si", "1a", 0.4614, 0.8725, 0.0539], ["Si", "1a", 0.5766, 0.4371, 0.3561], ["Si", "1a", 0.8082, 0.0183, 0.497], ["O", "1a", 0.0267, 0.6077, 0.0987], ["O", "1a", 0.2397, 0.6227, 0.7421], ["O", "1a", 0.2565, 0.2794, 0.0967], ["O", "1a", 0.3138, 0.9631, 0.857], ["O", "1a", 0.3205, 0.8202, 0.2652], ["O", "1a", 0.3667, 0.3552, 0.4779], ["O", "1a", 0.5556, 0.6257, 0.107], ["O", "1a", 0.6385, 0.0407, 0.01], ["O", "1a", 0.6437, 0.8488, 0.6441], ["O", "1a", 0.6755, 0.2317, 0.3233], ["O", "1a", 0.7085, 0.5079, 0.4982], ["O", "1a", 0.9316, 0.3906, 0.874], ["O", "1a", 0.9541, 0.9165, 0.3747], ["O", "1a", 0.9636, 0.1155, 0.6073]], "relaxed_in": "r²SCAN", "starting_structure": "a guess, made by putting other elements into another crystal's structure, and relaxing or resizing it with learned potentials"}, "values": {"host_band_gap_eV": 6.16, "stable_charges": null, "transition_levels": [{"charges": "+1/-1", "above_valence_band_eV": null, "below_conduction_band_eV": null}]}, "ground_state": {"method": "r²SCAN", "program": "our DFT code", "energy_above_hull_meV_per_atom": 18, "magnetic_order": "none"}, "notes_on_the_results": {"notes": ["VASP then ran HSE06 on three of the defect's structures and on the perfect cell, with the atoms held. Those are the states that were stable in r²SCAN or might become so, and the hybrid hasn't tested any other charge. The valence-band top is the perfect cell's highest level, moved by r²SCAN's step from its k-point to the true top, and the gap of 6.2 eV is HSE06's by our DFT code.", "The study in r²SCAN has these doubts. At a charge of 0 the electron settles on La, whose empty 4f levels r²SCAN puts too low, so that charge's energy and levels aren't settled. Whether a charge more negative than 0 is stable isn't known, since that turns on an energy that this method can't give. The hybrid ran only on its structures, so a level beside a charge of 0 isn't settled here either.", "As the Fermi level rises through the gap, the defect's charge seems to go from +1 to −1. (+1/−1) isn't settled: at a charge of 0, the study in r²SCAN, with self-interaction taken out, traps its electron, and the hybrid binds it less than that study does, and by under 0.6 eV if at all, on a structure from that study. Whatever that state's energy, the charges +1 and −1 cross 5.17 eV above the valence-band top and 0.99 eV below the conduction-band bottom, so the donor level is at least that deep. The charge of −1 may not be stable at all, since the state at a charge of 0 may lie lower.", "Counting from the valence-band top, the study from r²SCAN's energies, in the same gap, has (+1/0) at 4.78 eV; (0/−1) unsettled at 5.33 eV. That study's energy at a charge of 0 isn't plain r²SCAN's, whose self-interaction tends to spread a carrier. The trapped electron's energy is taken from its orbital, as calculated in the same structure without that carrier. Not all of that study's levels are settled.", "At a charge of +1, it has 1 Si at 1.66 Å, where O had 1 Si at 1.62 Å and 1 La at 2.46 Å (of which 1 La is now 2.68 Å away). At a charge of −1, it has 2 La at 2.31 to 2.37 Å, 5 O at 2.51 to 2.82 Å and 3 Si at 2.70 to 2.81 Å, where O had 1 Si at 1.62 Å, 1 La at 2.46 Å and 1 O at 2.64 Å, and lies 1.5 Å off the site.", "With self-interaction taken out, the study in r²SCAN traps an electron 1.38 eV from the conduction-band bottom, at a charge of 0. Methods can differ by half an eV or more on such a carrier, even on one structure.", "Much of the conduction-band bottom lies on La, whose 4f levels r²SCAN misplaces, so the defect's levels are less sure than usual.", "These further numbers aren't settled. A state at a charge of 0 isn't counted, since a carrier is bound less than in r²SCAN with its self-interaction taken out. If it is counted, then by HSE06's own states, at +1, 0 and −1, (+1/0) lies 0.36 eV inside the conduction band.", "HSE06 often makes so wide a gap too narrow, by a few tenths of an eV or, in the widest, by over 2 eV, so levels may lie further from one edge or both than is given, and one just inside the true gap may be missed.", "The remaining notes are on the crystal's structure and ground state.", "The crystal lies 18 meV per atom above another structure of this formula, in space group P4_1."], "on_the_method": {"known_error": "Twenty donors' levels were 0.13 eV from measured ones on average, but the eight deeper than 0.1 eV were 0.3 off and the worst 1.2."}}, "run_times": {"this_property": ["Our DFT code, r²SCAN single point (22 atoms, 36 k-points): 34 s on 4 vCPUs (Intel Xeon).", "Our DFT code, HSE06 single point with band energies (22 atoms, 3×3×3 k-mesh, bands at 2 k-points): 97 s on 16 vCPUs (AMD EPYC).", "Our DFT code, r²SCAN single point with band energies (22 atoms, 72 k-points, bands at 4 k-points): 18 s on 16 vCPUs (Intel Xeon).", "Our DFT code, r²SCAN DFPT Γ-point phonons, permittivity and Born charges with their ground state (22 atoms, 36 k-points, further k-points of its own for the field's response): 75 s on 16 vCPUs (AMD EPYC).", "pydefect, finite-size charge corrections, 24 runs: 1 to 3 s each on 4 vCPUs, summing to 54 s.", "Its runs, timed or not, include those on the perfect crystal, and the semilocal search for the defect's structures."]}}